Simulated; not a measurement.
{"material": "amorphous Y₀.₇Hf₀.₃O₁.₆₅ on InGaAs₂", "family": "amorphous insulators on silicon, germanium and other cubic channels", "design": {"channel": "InGaAs2", "host": "Y", "guest": "Hf", "share": 0.3, "nitrogen": 0}, "what": "one periodic stack of amorphous Y₀.₇Hf₀.₃O₁.₆₅ and InGaAs₂(001), with two interfaces", "formula": "Ga24Hf15In24Y36As40O96", "method": "A stack is periodic, with two abrupt interfaces on InGaAs₂(001), and has no native oxide, interlayer, hydrogen or fixed charge. Both of the channel's faces end in Ga and In. The insulator has just enough extra anions to take the electrons of the faces' cut bonds. The channel is an unstrained, ordered cell of eight atoms, and not a random alloy. The insulator was melted and quenched between the faces by the learned potential PET-MAD, with every mass set to 25 u, under restraints that keep the channel whole, its back bonds free of anions, the anions apart and the film unpolarised. Then r²SCAN relaxed it for up to about eight steps at one k-point, with the channel's inner planes held, and lined up the two sides by the potentials at their atoms. The insulator's edges are medians over 6 cells of the glass alone, which PET-MAD quenched and r²SCAN relaxed. They are from PBE0 with 1/ε∞ of exact exchange, in one snapshot of PET-MAD's zero-point and 300 K vibrations. The channel's edges are HSE06's at r²SCAN's lattice, with the valence edge raised as spin–orbit coupling raises r²SCAN's. The code is our DFT code, but for the channel's lattice and spin–orbit shift and the glass's ε∞, which are VASP's.", "check_against_measurements": {"summary": "This method failed its check, against internal photoemission from one group on 12 channels and photoemission from seven groups on silicon. Between channels, a change in the insulator's conduction edge over the channel's valence edge was 0.68 eV off (root mean square), where 0.5 was allowed and predicting no change gives 0.70. A change of insulator was 0.69 eV off for electrons, against 0.64, and 0.87 for holes, against 0.92. Without silica, both were about twice as far off as predicting no change. Against internal photoemission, the conduction edges of insulators other than silica lay 0.5 eV too low on silicon, on average, and 0.5 eV too high on germanium. Barriers for holes were 0.7 eV too high on average, and Al₂O₃'s and HfO₂'s on silicon 0.9 to 2.3 eV too high. Nine of the alloy channels weren't compared, SiGe among them. The channel's gap, which the barrier for electrons subtracts, is unchecked, as are the density, the permittivity and the bonds.", "properties": {}}, "caveats": ["The potential feels no long-range field, and it sets where the ions near the interface end up, and so the interface's dipole. Melting eight pairs again in r²SCAN moved their mean barriers by up to 0.7 eV, and the standard errors leave that out.", "A stack has a gap if r²SCAN gives it over 0.3 eV at its one k-point. The others are averaged in, and the mean is unsound if they are the majority.", "By our own rule, a cell is partly crystallised if its cations' strongest Bragg peak is over half a perfect crystal's. Glassy ones have 0.15 to 0.4 of it, and some lie between.", "The hybrid's gaps of these glasses can miss those of real films by about 2 eV either way. Silica's is 9.9 eV against a measured 8.9 (Afanas'ev and Stesmans, 2000)."], "this_stack": {"electron_barrier_ev": 2.504, "hole_barrier_ev": 2.866, "r2scan_gap_at_one_k_point_ev": 1.396}, "mean_of_all_stacks": {"electron_barrier_ev": 2.789, "hole_barrier_ev": 2.582, "percent_with_a_gap": 100.0}, "partly_crystallised": false, "strongest_bragg_peak_of_the_cations": 0.293, "mean_atom_of_the_channel_faces": {"bonds_to_insulator_anions": 2.188, "bonds_to_insulator_cations": 0.0, "bonds_along_the_face": 0.0, "share_with_under_four_bonds": 0.0}, "largest_force_left_ev_angstrom": 0.537, "quench_ps": 13.8, "structure_from_learned_potential": {"lattice_angstrom": [[11.782, 0.0, 0.0], [0.0, 11.782, 0.0], [0.0, 0.0, 31.949]], "sites_fractional": [["Ga", 0.964, 0.0105, 0.4671], ["In", 0.2752, 0.3025, 0.4622], ["Ga", 0.9765, 0.4942, 0.4667], ["In", 0.274, 0.7724, 0.457], ["Ga", 0.493, 0.994, 0.4545], ["In", 0.7797, 0.2643, 0.4678], ["Ga", 0.5073, 0.497, 0.4627], ["In", 0.7641, 0.7819, 0.4729], ["As", 0.1085, 0.3828, 0.4163], ["As", 0.3793, 0.137, 0.4178], ["As", 0.1084, 0.876, 0.4179], ["As", 0.3953, 0.6252, 0.4165], ["As", 0.6228, 0.3684, 0.4191], ["As", 0.88, 0.1305, 0.4106], ["As", 0.6185, 0.8675, 0.4151], ["As", 0.8725, 0.6301, 0.4216], ["Ga", 0.0022, 0.2499, 0.3676], ["In", 0.2445, 0.9981, 0.3709], ["Ga", 0.002, 0.7479, 0.3715], ["In", 0.2505, 0.5023, 0.3695], ["Ga", 0.5035, 0.2513, 0.37], ["In", 0.7483, 0.9987, 0.3678], ["Ga", 0.5038, 0.7486, 0.3676], ["In", 0.7491, 0.5008, 0.371], ["As", 0.1151, 0.125, 0.3227], ["As", 0.385, 0.375, 0.3227], ["As", 0.1151, 0.625, 0.3227], ["As", 0.385, 0.875, 0.3227], ["As", 0.6151, 0.125, 0.3227], ["As", 0.885, 0.375, 0.3227], ["As", 0.6151, 0.625, 0.3227], ["As", 0.885, 0.875, 0.3227], ["Ga", 0.0, 0.0, 0.2766], ["In", 0.25, 0.25, 0.2766], ["Ga", 0.0, 0.5, 0.2766], ["In", 0.25, 0.75, 0.2766], ["Ga", 0.5, 0.0, 0.2766], ["In", 0.75, 0.25, 0.2766], ["Ga", 0.5, 0.5, 0.2766], ["In", 0.75, 0.75, 0.2766], ["As", 0.1151, 0.375, 0.2305], ["As", 0.385, 0.125, 0.2305], ["As", 0.1151, 0.875, 0.2305], ["As", 0.385, 0.625, 0.2305], ["As", 0.6151, 0.375, 0.2305], ["As", 0.885, 0.125, 0.2305], ["As", 0.6151, 0.875, 0.2305], ["As", 0.885, 0.625, 0.2305], ["Ga", 0.0, 0.25, 0.1844], ["In", 0.25, 0.0, 0.1844], ["Ga", 0.0, 0.75, 0.1844], ["In", 0.25, 0.5, 0.1844], ["Ga", 0.5, 0.25, 0.1844], ["In", 0.75, 0.0, 0.1844], ["Ga", 0.5, 0.75, 0.1844], ["In", 0.75, 0.5, 0.1844], ["As", 0.1151, 0.125, 0.1383], ["As", 0.385, 0.375, 0.1383], ["As", 0.1151, 0.625, 0.1383], ["As", 0.385, 0.875, 0.1383], ["As", 0.6151, 0.125, 0.1383], ["As", 0.885, 0.375, 0.1383], ["As", 0.6151, 0.625, 0.1383], ["As", 0.885, 0.875, 0.1383], ["Ga", 0.0014, 0.0061, 0.0919], ["In", 0.2486, 0.25, 0.0901], ["Ga", 0.9989, 0.5019, 0.0906], ["In", 0.2464, 0.7532, 0.091], ["Ga", 0.4999, 0.0023, 0.0922], ["In", 0.7475, 0.2503, 0.0935], ["Ga", 0.492, 0.5103, 0.0931], ["In", 0.7579, 0.74, 0.0918], ["As", 0.1092, 0.3778, 0.0442], ["As", 0.3983, 0.1363, 0.0435], ["As", 0.1216, 0.892, 0.0434], ["As", 0.3728, 0.6232, 0.0432], ["As", 0.6204, 0.3912, 0.0513], ["As", 0.8762, 0.1242, 0.0451], ["As", 0.6098, 0.8601, 0.0504], ["As", 0.8912, 0.6278, 0.0387], ["Ga", 0.9683, 0.2688, 0.0008], ["In", 0.2854, 0.9896, 0.9975], ["Ga", 0.0037, 0.7763, 0.9961], ["In", 0.2571, 0.4808, 0.9924], ["Ga", 0.5096, 0.2915, 0.0003], ["In", 0.7672, 0.9589, 0.0085], ["Ga", 0.4848, 0.7575, 0.9986], ["In", 0.7526, 0.4873, 0.9959], ["Y", 0.2248, 0.4671, 0.6432], ["O", 0.6275, 0.4545, 0.9495], ["O", 0.4285, 0.8936, 0.9766], ["Hf", 0.92, 0.0394, 0.7617], ["O", 0.909, 0.3696, 0.4933], ["O", 0.82, 0.7534, 0.8801], ["O", 0.9117, 0.8737, 0.4915], ["O", 0.3968, 0.407, 0.4902], ["O", 0.1051, 0.9087, 0.5629], ["O", 0.4285, 0.2076, 0.5741], ["Y", 0.5007, 0.7832, 0.8905], ["O", 0.9594, 0.2308, 0.578], ["Y", 0.4627, 0.0555, 0.6146], ["Y", 0.2208, 0.8144, 0.6091], ["Y", 0.5119, 0.8567, 0.5387], ["O", 0.315, 0.5833, 0.939], ["Y", 0.516, 0.7838, 0.7643], ["O", 0.5013, 0.6708, 0.7058], ["O", 0.3236, 0.0774, 0.9388], ["O", 0.5889, 0.2112, 0.9605], ["Y", 0.4048, 0.5476, 0.8176], ["O", 0.5762, 0.8311, 0.8268], ["O", 0.0036, 0.1039, 0.8224], ["O", 0.1409, 0.6139, 0.676], ["O", 0.5073, 0.7158, 0.5828], ["O", 0.25, 0.6145, 0.8489], ["O", 0.6314, 0.1462, 0.71], ["O", 0.349, 0.7172, 0.7825], ["O", 0.1753, 0.1316, 0.5644], ["O", 0.9626, 0.4421, 0.8482], ["O", 0.7961, 0.6322, 0.8044], ["O", 0.5321, 0.405, 0.8039], ["O", 0.9213, 0.7689, 0.5931], ["O", 0.8735, 0.1162, 0.5011], ["Y", 0.6008, 0.0334, 0.8271], ["Hf", 0.8126, 0.8932, 0.9122], ["O", 0.122, 0.9271, 0.6525], ["O", 0.8815, 0.8555, 0.9739], ["O", 0.8711, 0.3694, 0.9687], ["O", 0.7467, 0.0067, 0.7801], ["O", 0.1198, 0.2749, 0.8756], ["O", 0.6957, 0.8029, 0.7423], ["O", 0.6832, 0.9538, 0.9493], ["O", 0.883, 0.1972, 0.7505], ["O", 0.3456, 0.4889, 0.6956], ["O", 0.6989, 0.7781, 0.535], ["Y", 0.9128, 0.2934, 0.8109], ["O", 0.9247, 0.6781, 0.6943], ["O", 0.8734, 0.2442, 0.8836], ["O", 0.3327, 0.157, 0.8578], ["Y", 0.0142, 0.0578, 0.6022], ["Hf", 0.1885, 0.735, 0.8048], ["O", 0.4953, 0.604, 0.8733], ["Hf", 0.1949, 0.6814, 0.9096], ["O", 0.5617, 0.6015, 0.782], ["Y", 0.5225, 0.0448, 0.9456], ["O", 0.3138, 0.8181, 0.8951], ["Y", 0.7261, 0.0728, 0.5395], ["Y", 0.0447, 0.546, 0.7302], ["O", 0.0249, 0.197, 0.9537], ["Hf", 0.6883, 0.4983, 0.8119], ["O", 0.3847, 0.0774, 0.6766], ["Y", 0.8117, 0.3555, 0.5844], ["Y", 0.2141, 0.5499, 0.5361], ["O", 0.0841, 0.77, 0.8611], ["O", 0.839, 0.535, 0.5833], ["O", 0.0488, 0.5792, 0.5064], ["Y", 0.1456, 0.4569, 0.8288], ["Y", 0.0305, 0.2293, 0.5179], ["Hf", 0.3067, 0.9881, 0.8798], ["Y", 0.0204, 0.7609, 0.5352], ["O", 0.189, 0.3352, 0.5212], ["O", 0.6268, 0.9152, 0.6618], ["O", 0.8327, 0.2978, 0.649], ["O", 0.2293, 0.7382, 0.5188], ["O", 0.5237, 0.9681, 0.7458], ["Hf", 0.2702, 0.2706, 0.5774], ["O", 0.7377, 0.962, 0.8641], ["Y", 0.7578, 0.8572, 0.6048], ["Hf", 0.4776, 0.516, 0.9269], ["O", 0.214, 0.9211, 0.8231], ["O", 0.5904, 0.0106, 0.4984], ["O", 0.0903, 0.3225, 0.7863], ["Y", 0.5157, 0.7662, 0.6476], ["Y", 0.2852, 0.2687, 0.9181], ["O", 0.3347, 0.7811, 0.6597], ["O", 0.3807, 0.9075, 0.4847], ["Y", 0.2937, 0.6699, 0.7117], ["O", 0.6951, 0.257, 0.5312], ["O", 0.0442, 0.4345, 0.6215], ["Y", 0.007, 0.3995, 0.9163], ["O", 0.7705, 0.381, 0.7813], ["Hf", 0.2732, 0.3618, 0.7398], ["O", 0.6974, 0.6935, 0.6383], ["Hf", 0.0504, 0.9328, 0.8454], ["Y", 0.7428, 0.6539, 0.7027], ["Y", 0.5348, 0.3552, 0.543], ["O", 0.0688, 0.5664, 0.9005], ["O", 0.1365, 0.6488, 0.5881], ["O", 0.9271, 0.4184, 0.7077], ["O", 0.6821, 0.4791, 0.7048], ["Y", 0.9699, 0.61, 0.6241], ["O", 0.6018, 0.9708, 0.5815], ["Y", 0.1903, 0.0896, 0.6895], ["Hf", 0.4613, 0.275, 0.8347], ["O", 0.3092, 0.4424, 0.5815], ["Hf", 0.4658, 0.1397, 0.7289], ["O", 0.5939, 0.2007, 0.8664], ["O", 0.4002, 0.376, 0.9717], ["O", 0.1003, 0.0717, 0.4865], ["O", 0.484, 0.1514, 0.7923], ["Hf", 0.0002, 0.3178, 0.6623], ["O", 0.1129, 0.7405, 0.9586], ["O", 0.0583, 0.6122, 0.7994], ["O", 0.1472, 0.045, 0.8845], ["O", 0.8612, 0.955, 0.7096], ["O", 0.1414, 0.3777, 0.701], ["O", 0.4813, 0.9774, 0.8834], ["O", 0.0766, 0.0088, 0.7381], ["Y", 0.9385, 0.628, 0.8519], ["O", 0.441, 0.3112, 0.727], ["O", 0.2671, 0.1797, 0.7451], ["O", 0.418, 0.3825, 0.8871], ["O", 0.5309, 0.6828, 0.9507], ["O", 0.3586, 0.9356, 0.5796], ["Y", 0.6628, 0.6008, 0.5716], ["O", 0.171, 0.3863, 0.9472], ["O", 0.9524, 0.9788, 0.8976], ["O", 0.3074, 0.3467, 0.8088], ["Hf", 0.6836, 0.9737, 0.7173], ["O", 0.2396, 0.5191, 0.7663], ["O", 0.9454, 0.8837, 0.7997], ["Y", 0.7665, 0.3127, 0.7138], ["Y", 0.7648, 0.821, 0.8113], ["O", 0.63, 0.4248, 0.5905], ["Y", 0.1885, 0.1767, 0.8089], ["O", 0.1458, 0.7574, 0.7443], ["O", 0.5847, 0.5246, 0.5116], ["Y", 0.0252, 0.8476, 0.7034], ["Y", 0.5167, 0.486, 0.7256], ["O", 0.7161, 0.4489, 0.8687], ["O", 0.8396, 0.0122, 0.59], ["Y", 0.7009, 0.3046, 0.9087], ["Hf", 0.0069, 0.1455, 0.8963], ["O", 0.2318, 0.2727, 0.6359], ["Y", 0.2299, 0.9885, 0.5252], ["O", 0.038, 0.1517, 0.6614]]}, "structure_after_r2scan": {"lattice_angstrom": [[11.782, 0.0, 0.0], [0.0, 11.782, 0.0], [0.0, 0.0, 31.949]], "sites_fractional": [["Ga", 0.9571, 0.0048, 0.4644], ["In", 0.2716, 0.3055, 0.46], ["Ga", 0.975, 0.4936, 0.4626], ["In", 0.2719, 0.7677, 0.4591], ["Ga", 0.4892, 0.9931, 0.4552], ["In", 0.7759, 0.258, 0.466], ["Ga", 0.503, 0.4987, 0.4615], ["In", 0.7542, 0.7836, 0.473], ["As", 0.109, 0.3854, 0.4133], ["As", 0.3785, 0.1378, 0.4178], ["As", 0.1081, 0.8704, 0.4178], ["As", 0.3951, 0.628, 0.4158], ["As", 0.6183, 0.3663, 0.4184], ["As", 0.8788, 0.1303, 0.4082], ["As", 0.6146, 0.8687, 0.4145], ["As", 0.867, 0.6332, 0.4206], ["Ga", 0.0027, 0.2504, 0.3671], ["In", 0.2434, 0.9971, 0.3719], ["Ga", 0.9994, 0.7454, 0.3716], ["In", 0.2522, 0.5042, 0.3689], ["Ga", 0.5021, 0.2504, 0.3696], ["In", 0.7464, 0.9973, 0.3675], ["Ga", 0.5034, 0.7497, 0.367], ["In", 0.7477, 0.4995, 0.3713], ["As", 0.1151, 0.125, 0.3227], ["As", 0.385, 0.375, 0.3227], ["As", 0.1151, 0.625, 0.3227], ["As", 0.385, 0.875, 0.3227], ["As", 0.6151, 0.125, 0.3227], ["As", 0.885, 0.375, 0.3227], ["As", 0.6151, 0.625, 0.3227], ["As", 0.885, 0.875, 0.3227], ["Ga", 0.0, 0.0, 0.2766], ["In", 0.25, 0.25, 0.2766], ["Ga", 0.0, 0.5, 0.2766], ["In", 0.25, 0.75, 0.2766], ["Ga", 0.5, 0.0, 0.2766], ["In", 0.75, 0.25, 0.2766], ["Ga", 0.5, 0.5, 0.2766], ["In", 0.75, 0.75, 0.2766], ["As", 0.1151, 0.375, 0.2305], ["As", 0.385, 0.125, 0.2305], ["As", 0.1151, 0.875, 0.2305], ["As", 0.385, 0.625, 0.2305], ["As", 0.6151, 0.375, 0.2305], ["As", 0.885, 0.125, 0.2305], ["As", 0.6151, 0.875, 0.2305], ["As", 0.885, 0.625, 0.2305], ["Ga", 0.0, 0.25, 0.1844], ["In", 0.25, 0.0, 0.1844], ["Ga", 0.0, 0.75, 0.1844], ["In", 0.25, 0.5, 0.1844], ["Ga", 0.5, 0.25, 0.1844], ["In", 0.75, 0.0, 0.1844], ["Ga", 0.5, 0.75, 0.1844], ["In", 0.75, 0.5, 0.1844], ["As", 0.1151, 0.125, 0.1383], ["As", 0.385, 0.375, 0.1383], ["As", 0.1151, 0.625, 0.1383], ["As", 0.385, 0.875, 0.1383], ["As", 0.6151, 0.125, 0.1383], ["As", 0.885, 0.375, 0.1383], ["As", 0.6151, 0.625, 0.1383], ["As", 0.885, 0.875, 0.1383], ["Ga", 0.0021, 0.0048, 0.0909], ["In", 0.2494, 0.2485, 0.0908], ["Ga", 0.9964, 0.5026, 0.0904], ["In", 0.2439, 0.7549, 0.0906], ["Ga", 0.4997, 0.0025, 0.0924], ["In", 0.7477, 0.2504, 0.0928], ["Ga", 0.4913, 0.511, 0.0929], ["In", 0.7567, 0.7402, 0.0916], ["As", 0.106, 0.372, 0.0463], ["As", 0.3972, 0.134, 0.0433], ["As", 0.1222, 0.8922, 0.041], ["As", 0.3695, 0.622, 0.044], ["As", 0.617, 0.3896, 0.0507], ["As", 0.8747, 0.1212, 0.0445], ["As", 0.6062, 0.8606, 0.0509], ["As", 0.8859, 0.6249, 0.0381], ["Ga", 0.9694, 0.2648, 0.0004], ["In", 0.2952, 0.9844, 0.9948], ["Ga", 0.9955, 0.7748, 0.9964], ["In", 0.2473, 0.4772, 0.9946], ["Ga", 0.5065, 0.2853, 0.0003], ["In", 0.7579, 0.9615, 0.0073], ["Ga", 0.4814, 0.759, 0.0002], ["In", 0.7471, 0.4799, 0.9937], ["Y", 0.1961, 0.4294, 0.6494], ["O", 0.6261, 0.4527, 0.944], ["O", 0.429, 0.886, 0.9702], ["Hf", 0.9135, 0.0276, 0.763], ["O", 0.9099, 0.3643, 0.4854], ["O", 0.8228, 0.7481, 0.8781], ["O", 0.9063, 0.8671, 0.4891], ["O", 0.3913, 0.411, 0.4893], ["O", 0.0938, 0.9023, 0.5593], ["O", 0.4197, 0.2082, 0.5585], ["Y", 0.4885, 0.7798, 0.896], ["O", 0.9326, 0.2191, 0.5734], ["Y", 0.4347, 0.0714, 0.6109], ["Y", 0.2147, 0.8091, 0.6051], ["Y", 0.5021, 0.8597, 0.5403], ["O", 0.3026, 0.5801, 0.9415], ["Y", 0.5071, 0.7633, 0.7656], ["O", 0.4958, 0.6591, 0.7044], ["O", 0.3226, 0.0758, 0.9355], ["O", 0.5905, 0.2178, 0.959], ["Y", 0.4143, 0.5343, 0.8254], ["O", 0.5673, 0.8036, 0.8276], ["O", 0.9894, 0.1, 0.8194], ["O", 0.1244, 0.5861, 0.6763], ["O", 0.5011, 0.7136, 0.5815], ["O", 0.2481, 0.6055, 0.8477], ["O", 0.6305, 0.1196, 0.7089], ["O", 0.3383, 0.6923, 0.7792], ["O", 0.1554, 0.1339, 0.5591], ["O", 0.9744, 0.4243, 0.8383], ["O", 0.8008, 0.6194, 0.7965], ["O", 0.5628, 0.3922, 0.836], ["O", 0.9068, 0.7586, 0.5952], ["O", 0.8644, 0.1059, 0.4984], ["Y", 0.5845, 0.013, 0.8238], ["Hf", 0.8002, 0.8839, 0.9124], ["O", 0.1213, 0.9243, 0.6495], ["O", 0.8719, 0.8528, 0.9735], ["O", 0.8785, 0.3741, 0.9718], ["O", 0.7439, 0.9955, 0.7812], ["O", 0.1091, 0.2698, 0.8784], ["O", 0.6866, 0.7871, 0.7457], ["O", 0.6729, 0.9517, 0.9488], ["O", 0.8859, 0.1833, 0.739], ["O", 0.3291, 0.4648, 0.6971], ["O", 0.6931, 0.7775, 0.5356], ["Y", 0.933, 0.2903, 0.7971], ["O", 0.9124, 0.6775, 0.6926], ["O", 0.8602, 0.2479, 0.8858], ["O", 0.3166, 0.1413, 0.8495], ["Y", 0.0039, 0.0539, 0.5997], ["Hf", 0.1834, 0.7285, 0.8055], ["O", 0.4887, 0.6004, 0.88], ["Hf", 0.1831, 0.672, 0.9096], ["O", 0.5545, 0.565, 0.7811], ["Y", 0.5306, 0.0619, 0.9328], ["O", 0.2995, 0.8104, 0.8943], ["Y", 0.7228, 0.0688, 0.5404], ["Y", 0.0204, 0.5658, 0.7368], ["O", 0.0154, 0.1895, 0.9522], ["Hf", 0.6977, 0.4844, 0.8103], ["O", 0.393, 0.0518, 0.6764], ["Y", 0.808, 0.3467, 0.5947], ["Y", 0.2006, 0.5453, 0.5363], ["O", 0.0801, 0.762, 0.8634], ["O", 0.8366, 0.5229, 0.5848], ["O", 0.0418, 0.5786, 0.5039], ["Y", 0.151, 0.4456, 0.8264], ["Y", 0.0182, 0.2251, 0.5152], ["Hf", 0.2935, 0.9819, 0.8802], ["Y", 0.0018, 0.7531, 0.537], ["O", 0.1791, 0.3347, 0.5169], ["O", 0.6389, 0.8819, 0.6656], ["O", 0.8125, 0.2873, 0.6604], ["O", 0.2361, 0.727, 0.5207], ["O", 0.5198, 0.9538, 0.752], ["Hf", 0.265, 0.2632, 0.5704], ["O", 0.7149, 0.9444, 0.8649], ["Y", 0.746, 0.8478, 0.6057], ["Hf", 0.4653, 0.5114, 0.9321], ["O", 0.1976, 0.9149, 0.8209], ["O", 0.5874, 0.0032, 0.4993], ["O", 0.1306, 0.286, 0.7855], ["Y", 0.5028, 0.7587, 0.6463], ["Y", 0.263, 0.264, 0.9192], ["O", 0.3193, 0.7537, 0.6564], ["O", 0.374, 0.9083, 0.4844], ["Y", 0.2771, 0.6481, 0.71], ["O", 0.695, 0.2508, 0.5284], ["O", 0.009, 0.4062, 0.6387], ["Y", 0.9964, 0.3911, 0.9151], ["O", 0.7542, 0.3425, 0.7862], ["Hf", 0.269, 0.3404, 0.7425], ["O", 0.6811, 0.6729, 0.636], ["Hf", 0.0339, 0.9162, 0.8493], ["Y", 0.7296, 0.6486, 0.701], ["Y", 0.5413, 0.348, 0.5368], ["O", 0.0618, 0.5537, 0.8976], ["O", 0.1147, 0.6463, 0.5861], ["O", 0.9429, 0.3987, 0.7323], ["O", 0.6829, 0.468, 0.7092], ["Y", 0.9639, 0.6009, 0.6267], ["O", 0.5839, 0.9739, 0.5854], ["Y", 0.1973, 0.1003, 0.6823], ["Hf", 0.4511, 0.2609, 0.8376], ["O", 0.2657, 0.4295, 0.5866], ["Hf", 0.464, 0.1218, 0.7293], ["O", 0.569, 0.1742, 0.8744], ["O", 0.3965, 0.3763, 0.974], ["O", 0.0921, 0.0715, 0.4823], ["O", 0.5027, 0.1584, 0.7918], ["Hf", 0.9732, 0.2893, 0.6826], ["O", 0.0977, 0.7312, 0.9572], ["O", 0.0547, 0.6147, 0.8031], ["O", 0.1307, 0.0333, 0.8846], ["O", 0.8595, 0.9396, 0.7113], ["O", 0.1551, 0.2961, 0.6971], ["O", 0.4649, 0.9638, 0.8774], ["O", 0.0777, 0.0112, 0.7402], ["Y", 0.9229, 0.6039, 0.8522], ["O", 0.4589, 0.2948, 0.7237], ["O", 0.2889, 0.1525, 0.7441], ["O", 0.3859, 0.3766, 0.8879], ["O", 0.5246, 0.6716, 0.9552], ["O", 0.3426, 0.9384, 0.5774], ["Y", 0.6594, 0.5925, 0.5713], ["O", 0.1568, 0.3811, 0.9506], ["O", 0.9301, 0.9786, 0.8958], ["O", 0.3459, 0.3698, 0.8012], ["Hf", 0.6825, 0.9526, 0.7193], ["O", 0.1912, 0.4923, 0.7585], ["O", 0.9393, 0.8751, 0.8001], ["Y", 0.7256, 0.2834, 0.7199], ["Y", 0.7585, 0.8068, 0.8124], ["O", 0.6229, 0.4142, 0.5892], ["Y", 0.1792, 0.1111, 0.7968], ["O", 0.1354, 0.7464, 0.7433], ["O", 0.5859, 0.5222, 0.5095], ["Y", 0.0272, 0.8514, 0.7014], ["Y", 0.508, 0.4763, 0.7204], ["O", 0.7656, 0.4786, 0.8671], ["O", 0.8315, 0.9991, 0.5896], ["Y", 0.6865, 0.3204, 0.8974], ["Hf", 0.9926, 0.1445, 0.8941], ["O", 0.2733, 0.2068, 0.6283], ["Y", 0.217, 0.9876, 0.5222], ["O", 0.0267, 0.1404, 0.6586]]}, "definitions": "The barrier for holes is the channel's valence edge less the insulator's, and that for electrons is the insulator's conduction edge less the channel's. By our own rule, the glass's valence edge passes over one filled level for every 20 anions, which in oxides usually puts it 0.2 to 0.7 eV under the highest, and with nitrogen can put it further. Its conduction edge passes over up to as many empty levels that are spread over fewer than ten atoms.", "run_times": ["r²SCAN and HSE06 on the channel's crystal in our DFT code (8 atoms): 279 s on 16 vCPUs (AMD EPYC).", "melt, quench and vibrations of the glass with PET-MAD, 6 runs (98 atoms): 1,055 to 2,148 s each on 4 vCPUs (AMD EPYC, Intel Xeon).", "r²SCAN relaxation of the glass in our DFT code, 6 runs (98 atoms): 150 to 453 s each on 16 vCPUs (AMD EPYC, Intel Xeon).", "levels of the glass in our DFT code, once with HSE06 and twice with dielectric-dependent PBE0, 6 runs (98 atoms): 297 to 705 s each on 16 vCPUs (AMD EPYC, Intel Xeon).", "melt and quench of the insulator on the channel with PET-MAD, 10 runs (235 atoms): 661 to 1,618 s each on 16 vCPUs (AMD EPYC, Intel Xeon).", "r²SCAN relaxation of the stack in our DFT code, 10 runs (235 atoms): 363 to 950 s each on 16 vCPUs (AMD EPYC, Intel Xeon)."]}